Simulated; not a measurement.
{"formula": "RbAg(HF2)2", "space_group": "I222", "property": "spin–orbit splittings at the band edges", "method": {"name": "r²SCAN with spin–orbit coupling", "program": "dft", "known_error": "In our tests on 11 semiconductors with no atom heavier than tellurium, r²SCAN's split-off energies were typically 5% under the measured ones (in Carrier and Wei, arXiv:cond-mat/0403409), while its gaps are usually too narrow, and its spin splittings have had only one test against measurement (Sakano et al., arXiv:1205.3005)."}, "notes": ["The bands, and so the gap, were made self-consistent with spin–orbit coupling, with no atom moved.", "Coordinates of k are in the reciprocal axes of the conventional cell.", "The remaining notes are on the crystal's structure and ground state.", "r²SCAN puts Cu's and Ag's filled d levels too high, so such a compound's gap is typically 1 to 2 eV too narrow, and can close."], "structure": {"cell": {"a": 5.273, "b": 6.033, "c": 7.045}, "sites": [["Rb", "2a", 0, 0, 0], ["Ag", "2c", 0, 0, 0.5], ["H", "4j", 0, 0.5, 0.2008], ["F", "8k", 0.1665, 0.38, 0.7977]], "relaxed_in": "r²SCAN", "starting_structure": "a calculated one from the Alexandria database"}, "values": {"r²SCAN_gap_without_the_coupling_eV": 3.17, "r²SCAN_gap_with_the_coupling_eV": 3.11, "valence_top_at": "near k = (0, 0.83, 0)", "conduction_bottom_at": "Γ", "valence_spin_splitting_meV": 30, "valence_spin_splitting_coefficient_α_eV_Å": 0.1, "conduction_spin_splitting_meV": 0, "conduction_spin_splitting_coefficient_α_eV_Å": "under 0.05"}, "ground_state": {"method": "r²SCAN", "program": "dft", "energy_above_hull_meV_per_atom": 36, "magnetic_order": "none"}, "notes_on_the_results": {"notes": ["Without the coupling, neither edge is a threefold level that lies clear of the other bands, so no split-off energy is given.", "Spins at the valence edge: the band's two branches lie 30 meV apart. The edge lies 0.174 Å⁻¹ from the zone-boundary point k = (0, 0, 1), where time reversal makes them meet, and 7.2 meV higher than the band there. Near that point they part by 2αk, with a linear coefficient α of 0.10 eV Å across [1 0 0] and next to nothing along it. The spins turn the opposite way to k as k goes round the point, in Dresselhaus's pattern. Their component along any one axis makes up at most 53% of their squared length, with each direction of k weighted by its splitting squared. Rashba's pattern makes up 0% of the spins' squared length, with the same weights.", "Spins at the conduction edge: the band's two branches lie within 1 meV of each other. Near Γ they have no splitting that is linear in k, or one with a coefficient under 0.05 eV Å."]}, "run_times": {"this_property": ["r²SCAN+SOC single point with band energies (8 atoms, 96 k-points, with a search for the band edges over many further k-points): 13 s on 16 vCPUs (AMD EPYC)."]}}